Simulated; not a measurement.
{"formula": "C6H18FeHgN4S5Sb2", "space_group": "P-1", "property": "magnetic ground state among collinear orders", "method": {"name": "r²SCAN+rVV10", "program": "dft", "known_error": "On insulators without a U in our tests, it told rightly whether a magnet has a net moment or is an antiferromagnet in 124 of 135, missed measured ordered moments by 0.4 μB on average, and gave an order to 9 of 22 that really have none. Its competing phases and elements may have used any of our builds. Put on one zero, their energies agreed within 0.13 meV per atom in nine of ten, but about one magnetic run in fifty ended in another state."}, "notes": ["The moments are spins alone, and a site's is that within a sphere whose radius is about 0.4 of its atom's shortest bond.", "A label such as N3 counts that element's sites, in the structure's order.", "The values with spin–orbit coupling rest on a further run, with no atom moved and the spins started along c. All the others leave it out.", "Without a U, the gap in r²SCAN+rVV10 of a compound with moments on an open d shell can be several times too narrow."], "caution": "Some of these results are doubtful; see the notes after them.", "values": {"magnetic_order": "antiferromagnetic", "kind_of_order_is_decided_in_this_method": true, "net_moment_μB_per_formula_unit": 0.0, "site_moments_μB": {"N3": [0.04, -0.04], "Fe": [3.3, -3.3], "S3": [0.04, -0.04]}, "with_spin_orbit": {"sizes_of_spin_moments_μB": {"Fe": 3.3}}, "without_it_on_the_same_k_points": {"sizes_of_spin_moments_μB": {"Fe": 3.3}}, "list_of_orders": [{"order": "the ground state's order (spins opposed in all of the Fe–Fe pairs at 5.34 Å, all at 6.96 Å, all at 8.69 Å and all at 8.97 Å)", "energy_meV_per_magnetic_atom": -2.5}, {"order": "spins opposed in all of the Fe–Fe pairs at 5.34 Å, all at 6.96 Å, all at 8.69 Å and none at 8.97 Å", "energy_meV_per_magnetic_atom": -2.5}, {"order": "spins opposed in all of the Fe–Fe pairs at 5.34 Å, all at 6.96 Å, none at 8.69 Å and all at 8.97 Å", "energy_meV_per_magnetic_atom": -2.5}, {"order": "spins opposed in all of the Fe–Fe pairs at 5.34 Å, all at 6.96 Å, none at 8.69 Å and none at 8.97 Å", "energy_meV_per_magnetic_atom": -2.5}, {"order": "parallel spins", "energy_meV_per_magnetic_atom": 0}]}, "structure": {"cell": {"a": 7.328, "b": 10.441, "c": 12.285, "alpha": 68.87, "beta": 78.32, "gamma": 86.24}, "sites": [["N", "2i", 0.0013, 0.2702, 0.2858], ["N", "2i", 0.1482, 0.9508, 0.2597], ["N", "2i", 0.2162, 0.2133, 0.0875], ["N", "2i", 0.4865, 0.2185, 0.2162], ["H", "2i", -0.0089, 0.1076, 0.0769], ["H", "2i", 0.0066, 0.9353, 0.2845], ["H", "2i", 0.0411, 0.3595, -0.0136], ["H", "2i", 0.0475, 0.3587, 0.29], ["H", "2i", 0.1036, 0.768, 0.6423], ["H", "2i", 0.1625, 0.6081, 0.8388], ["H", "2i", 0.1491, 0.7851, 0.8172], ["H", "2i", 0.1471, 0.8838, 0.1145], ["H", "2i", 0.1713, 0.4206, 0.0648], ["H", "2i", 0.1877, 0.1207, 0.9629], ["H", "2i", 0.2064, 0.8652, 0.3118], ["H", "2i", 0.3572, 0.956, 0.1155], ["H", "2i", 0.3484, 0.6652, 0.9533], ["H", "2i", 0.4142, 0.3231, 0.9325], ["H", "2i", 0.4253, 0.8631, 0.7776], ["H", "2i", 0.4431, 0.4104, 0.0945], ["H", "2i", 0.4822, 0.1588, 0.0198], ["H", "2i", 0.4753, 0.7304, 0.7348], ["Hg", "2i", 0.1705, 0.3391, 0.7232], ["Fe", "2i", 0.216, 0.1288, 0.2897], ["Sb", "2i", 0.2941, 0.5749, 0.3708], ["Sb", "2i", 0.4301, 0.1761, 0.5304], ["C", "2i", 0.0691, 0.6963, 0.8255], ["C", "2i", 0.0925, 0.3326, 0.07], ["C", "2i", 0.1435, 0.1046, 0.0578], ["C", "2i", 0.2055, 0.9655, 0.1333], ["C", "2i", 0.4089, 0.252, 0.0243], ["C", "2i", 0.494, 0.6866, 0.9081], ["S", "2i", 0.1519, 0.6031, 0.1991], ["S", "2i", 0.1478, 0.35, 0.4972], ["S", "2i", 0.2546, 0.0153, 0.4868], ["S", "2i", 0.3242, 0.1009, 0.7461], ["S", "2i", 0.413, 0.5144, 0.7005]], "relaxed_in": "r²SCAN+rVV10", "starting_structure": "a measured one from the Crystallography Open Database"}, "ground_state": {"method": "r²SCAN+rVV10", "program": "dft", "energy_above_hull_meV_per_atom": 98}, "notes_on_the_results": {"notes": ["By their coarse meshes of k-points, the list's energies can be several meV off.", "Spins are opposed in all of the Fe–Fe pairs at 5.33 Å and in all at 6.96 Å. The spins form alternating (001) layers, 4.7 to 6.5 Å apart.", "This is the lowest state found from 17 collinear starts. The list's distances and energies, per Fe, are from rougher runs with fewer k-points, on the structure relaxed from parallel spins. With the two compared states relaxed and with the full k-points, this state lies 2.5 meV per Fe below parallel spins. The list leaves out further states, from −1.8 up."]}}